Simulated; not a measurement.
{"formula": "CaTe", "space_group": "Fm-3m", "property": "the elastic constants, and the bulk, shear and Young's moduli, in HSE06", "method": {"name": "small strains in HSE06, starting from the crystal as relaxed in HSE06", "program": "dft", "run_in": "HSE06", "as_run": ["The DFT code strained the relaxed crystal in HSE06. Its stresses are corrected for a coarse k-mesh by runs of r²SCAN."], "in_general": "The crystal is relaxed in HSE06, with D3 dispersion if its ground state is in HSE06+D3 or has layers, chains or molecules, and strained slightly along each independent direction, in its magnetic order. Each cell's atoms are relaxed on a coarse k-mesh, and r²SCAN's change of stress on a fine one corrects for that, except in magnetic, correlated or nearly gapless insulators. The moduli are Hill's means at 0 K. The DFT code relaxes the crystal and each strained cell's atoms, and gives the stresses. Our own scripts combine them and fit the constants."}, "notes": ["The DFT code strained the relaxed crystal in HSE06. Its stresses are corrected for a coarse k-mesh by runs of r²SCAN."], "structure": {"cell": {"a": 6.381}, "sites": [["Ca", "4a", 0, 0, 0], ["Te", "4b", 0.5, 0.5, 0.5]], "relaxed_in": "HSE06", "starting_structure": "a measured one from the Crystallography Open Database"}, "values": {"bulk_modulus_in_HSE06_in_GPa": 39, "shear_modulus_in_HSE06_in_GPa": 26, "Young's_modulus_in_HSE06_in_GPa": 63}, "notes_on_the_results": {"notes": ["Elastic constants in GPa (atoms relaxed under strains of about 1%): C₁₁ = 87.8, C₁₂ = 14.8, C₄₄ = 20.0.", "A polycrystal, by Hill's mean: bulk modulus 39.1 GPa, shear modulus 25.5 GPa, Young's modulus 62.9 GPa, Poisson's ratio 0.23.", "Held at the hybrid's lattice and not its own, and with its atoms relaxed, r²SCAN gives a bulk modulus of 40.0 GPa and a shear modulus of 26.5 GPa."]}, "run_times": {"this_calculation": ["r²SCAN relaxation in a fixed cell for the elastic constants, 3 runs (2 atoms, 7×7×7 k-mesh, 1 step): 2 to 4 s each on 4 vCPUs (AMD EPYC), summing to 10 s.", "HSE06 relaxation in a fixed cell for the elastic constants, 2 runs (2 atoms, 4×4×4 k-mesh, 1 step): 5 s each on 16 vCPUs (Intel Xeon).", "r²SCAN single point for the elastic constants, 4 runs (2 atoms): from 1 s (4×4×4 k-mesh) to 2 s (7×7×7 k-mesh) on 4 vCPUs (AMD EPYC), summing to 6 s.", "Together these used 3.7 vCPU-minutes."]}}